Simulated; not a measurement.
{"formula": "Mg3Bi2", "space_group": "P-3m1", "property": "the elastic constants, and the bulk, shear and Young's moduli", "method": {"name": "small strains, starting from the crystal as relaxed in LAK", "program": "VASP 6.6.1", "run_in": "LAK", "as_run": ["VASP strained the relaxed crystal, in LAK."], "in_general": "The cell is strained slightly along each independent direction, its atoms are relaxed, and the elastic constants are read from the stresses, in the ground state's own method and magnetic order. The moduli are Hill's means for a dense polycrystal at 0 K. They say how a perfect crystal gives at first, and nothing of when it yields or breaks. Our DFT code, VASP or ABINIT gives the forces and stresses, and our own scripts fit the constants to them. Outside our DFT code they also relax the atoms, and they correct VASP's stress for its cutoff."}, "notes": ["VASP strained the relaxed crystal, in LAK."], "caution": "Some of these results are doubtful; see the notes after them.", "values": {"bulk_modulus_in_GPa": 35, "shear_modulus_in_GPa": 14, "Young's_modulus_in_GPa": 37}, "structure": {"cell": {"a": 4.725, "c": 7.525}, "sites": [["Mg", "1a", 0, 0, 0], ["Mg", "2d", "1/3", "2/3", 0.3761], ["Bi", "2d", "1/3", "2/3", 0.7777]], "relaxed_in": "LAK", "starting_structure": "a calculated one from the Materials Project"}, "notes_on_the_results": {"notes": ["Elastic constants in GPa (atoms relaxed under strains of about 2%, x along a and y in the plane of a and b): C₁₁ = 61.9, C₁₂ = 29.5, C₁₃ = 16.1, C₃₃ = 69.9, C₄₄ = 10.2, C₁₄ = −5.6.", "A polycrystal, by Hill's mean: bulk modulus 35.2 GPa, shear modulus 13.9 GPa, Young's modulus 36.8 GPa, Poisson's ratio 0.33. The crystal is so anisotropic that the mean is only a rough guide, since Reuss's and Voigt's bounds put the shear modulus between 11.7 and 16.1 GPa."]}, "run_times": {"this_calculation": ["The learned potential PET-OMat, finite-difference Hessian to precondition DFT's relaxation, 4 runs (5 atoms): 9 to 12 s each on 4 vCPUs (AMD EPYC), summing to 41 s.", "VASP, LAK relaxation in a fixed cell for the elastic constants, 4 runs (5 atoms, 1,764 k-points): from 4.9 min (2 steps) to 8.2 min (3 steps) on 32 vCPUs, summing to 27 min.", "Together these used 14 vCPU-hours."]}}